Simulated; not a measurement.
{"material": "WIr₃ on F-terminated diamond(001)", "family": "contacts to diamond", "design": {"semiconductor": "diamond", "face": "(001)", "contact": "WIr3", "termination": "F"}, "name": "WIr₃ on F-terminated diamond(001)", "semiconductor": "diamond", "semiconductor_face": "(001)", "contact": "WIr3", "contact_structure": "relaxed from COD 1538094", "contact_space_group": "P6_3/mmc", "spin": "none, so any magnetic order is left out", "terminating_element": "F", "segregated_element": null, "method": "Periodic cells of alternating semiconductor and contact, each with two interfaces and its own orientation of the contact, which takes the strain. The learned potential PET-MAD chose each cell's endings and arrangement. Our DFT code then relaxed all but the semiconductor's middle in r²SCAN (PAW, 480 eV). A barrier joins r²SCAN's Fermi level to the bulk's HSE06 band edges through the electrostatic potential in that middle, with spin–orbit coupling in the valence edge. It and the interface energy are means of the cell's two interfaces. The interface energy is against the bulk semiconductor and the strained contact, whose strain energy is the learned potential's, at the chemical potentials given, which are in the middle of any range that is left free, and against the pure element for any added atoms. That with no reservoir has each cell at the potentials that favour it least, of those that the two crystals allow. A relaxation has settled once its forces are under 0.12 eV/Å and the next step promises under 0.03 eV, or once they are under 0.35 eV/Å and two steps have gained under 0.03 eV.", "check_against_measurements": {"summary": "This method failed its comparison with measurements on such contacts. Against published hole barriers of 38 contacts on bare or terminated diamond, it was 0.62 eV off (root mean square), and 0.31 eV too high on average. The difference between two contacts or terminations was 0.66 eV off, which ties with the 0.67 eV of predicting none. Compounds and interface energies are unchecked. That comparison came before terminated faces were made to keep their order, and a rerun of most of those cases was no better. The calculated gap is 5.30 eV, against a measured 5.47 (as quoted by Baumann and Nemanich, Journal of Applied Physics 83, 2072, 1998). So these values are this method's, and aren't known to be a real contact's.", "properties": {}}, "notes": ["with one cell, the barrier is that of the arrangement found, and another search could give a different one", "the interface energy includes the added atoms' binding, against their own gas or crystal, so it can be negative", "every interface is clean and at 0 K; the search lets the outer 3 to 4 Å of each crystal mix, which for a reactive metal can take up most or all of the contact, as that may be only 11 Å thick", "the search is short and can miss the lowest arrangement, and the barriers have no image lowering or band bending", "the k-mesh is shifted to leave out the zone's centre, so states at a band's very edge aren't sampled; a negative barrier means that the Fermi level lies in the band, and its size is rough", "VASP supplied the band edges' small steps from the k-mesh to the true extrema, and the spin–orbit shift", "each face has one terminating atom for each of its outer atoms, and the search favoured arrangements that keep that layer on it under the contact"], "electron_barrier_eV": 1.61, "hole_barrier_eV": 3.69, "hse06_band_gap_eV": 5.3, "interface_energy_J_per_m2": -0.88, "interface_energy_with_no_reservoir_J_per_m2": -0.88, "values_are": "means over the cells", "cells_without_a_result": 0, "barrier_standard_error_eV": 0.23, "barrier_standard_error_is": "from the 0.23 eV by which such a contact's cells usually scatter", "chemical_potentials_against_the_elements_eV": {"C": 0.0, "W": -0.73, "Ir": -0.24}, "cells": [{"contact_face": "(11-21)", "contact_strains_percent": [5.6, -2.9], "area_angstrom2": 50.7, "formula": "C176F16Ir36W12", "electron_barrier_eV": 1.61, "hole_barrier_eV": 3.69, "interface_energy_J_per_m2": -0.88, "k_mesh": [4, 4, 1], "largest_force_eV_per_angstrom": 0.318, "relaxation_settled": true, "thickest_mixed_layer_angstrom": 0.0, "contact_atoms": 48, "contact_atoms_over_3.6_angstrom_from_the_semiconductors": 48, "structure_from_the_learned_potential": {"lattice_angstrom": [[5.035, 5.035, 0.0], [-5.035, 5.035, 0.0], [0.102, 1.374, 38.856]], "species": ["Ir", "Ir", "Ir", "W", "Ir", "Ir", "Ir", "W", "Ir", "Ir", "W", "Ir", "F", "F", "F", "F", "F", "F", "F", "F", "C", "C", "C", "C", "C", "C", "C", "C", "C", "C", "C", "C", "C", "C", "C", "C", "C", "C", "C", "C", "C", "C", "C", "C", "C", "C", "C", "C", "C", "C", "C", "C", "C", "C", "C", "C", "C", "C", "C", "C", "C", "C", "C", "C", "C", "C", "C", "C", "C", "C", "C", "C", "C", "C", "C", "C", "C", "C", "C", "C", "C", "C", "C", "C", "C", "C", "C", "C", "C", "C", "C", "C", "C", "C", "C", "C", "C", "C", "C", "C", "C", "C", "C", "C", "C", "C", "C", "C", "C", "C", "C", "C", "C", "C", "C", "C", "C", "C", "C", "C", "C", "C", "C", "C", "C", "C", "C", "C", "C", "C", "C", "C", "C", "C", "C", "C", "C", "C", "C", "C", "C", "C", "C", "C", "C", "C", "C", "C", "C", "C", "C", "C", "C", "C", "C", "C", "C", "C", "C", "C", "C", "C", "C", "C", "C", "C", "C", "C", "C", "C", "C", "C", "C", "C", "C", "C", "C", "C", "C", "C", "C", "C", "C", "C", "C", "C", "C", "C", "C", "C", "C", "C", "C", "C", "C", "C", "F", "F", "F", "F", "F", "F", "F", "F", "Ir", "Ir", "W", "Ir", "Ir", "W", "Ir", "Ir", "W", "Ir", "Ir", "Ir", "Ir", "Ir", "W", "Ir", "Ir", "Ir", "W", "Ir", "Ir", "Ir", "W", "Ir", "Ir", "Ir", "W", "Ir", "Ir", "Ir", "W", "Ir", "Ir", "Ir", "W", "Ir"], "cartesian_positions_angstrom": [[0.308, 4.916, -14.981], [-0.544, 2.399, -14.958], [-4.633, 4.922, -14.929], [-0.514, 7.446, -14.885], [-2.162, 5.664, -13.732], [1.93, 3.165, -13.69], [-2.894, 3.128, -13.662], [2.835, 5.637, -13.675], [-0.541, 8.815, -12.757], [0.426, 6.287, -12.744], [-0.498, 3.828, -12.755], [0.221, 1.289, -12.703], [-1.246, 3.778, -10.121], [1.274, 3.799, -10.1], [-3.778, 6.293, -10.105], [1.264, 6.3, -10.091], [-1.279, 6.298, -10.093], [3.749, 6.3, -10.078], [-3.754, 3.766, -10.094], [3.747, 3.79, -10.085], [0.809, 8.814, -8.817], [-0.81, 6.3, -8.819], [0.805, 3.781, -8.813], [0.803, 1.26, -8.816], [-0.797, 3.777, -8.812], [-0.804, 8.816, -8.814], [-0.811, 1.257, -8.803], [0.806, 6.299, -8.808], [-1.178, 5.041, -8.024], [1.175, 5.038, -8.018], [1.177, 2.521, -8.021], [-1.178, 7.559, -8.021], [-3.857, 5.039, -8.016], [-1.179, 2.525, -8.018], [1.176, 7.557, -8.015], [3.856, 5.03, -8.013], [2.514, 5.032, -7.202], [-2.517, 5.035, -7.204], [-2.518, 7.552, -7.206], [2.516, 7.554, -7.203], [-0.001, 5.035, -7.034], [0.001, 2.522, -7.03], [-0.002, 7.553, -7.031], [-5.033, 5.035, -7.03], [2.518, 6.295, -6.275], [2.52, 3.772, -6.274], [-2.515, 3.776, -6.277], [-2.515, 6.295, -6.281], [0.003, 3.78, -6.179], [0.002, 1.26, -6.179], [0.003, 6.293, -6.175], [0.001, 8.812, -6.173], [1.274, 6.293, -5.335], [-3.761, 3.776, -5.334], [1.275, 3.776, -5.336], [-3.76, 6.295, -5.342], [3.765, 3.777, -5.335], [-1.272, 6.294, -5.338], [-1.27, 3.776, -5.339], [3.765, 6.293, -5.339], [1.274, 5.035, -4.45], [-1.274, 7.555, -4.449], [3.763, 5.036, -4.451], [1.272, 7.55, -4.449], [-1.27, 2.516, -4.453], [1.271, 2.518, -4.45], [-3.763, 5.038, -4.448], [-1.272, 5.034, -4.45], [0.0, 0.0, -3.561], [0.0, 2.518, -3.561], [-2.518, 2.518, -3.561], [-2.518, 5.036, -3.561], [2.518, 2.518, -3.561], [2.518, 5.036, -3.561], [0.0, 5.036, -3.561], [0.0, 7.553, -3.561], [0.0, 1.259, -2.67], [0.0, 3.777, -2.67], [-2.518, 3.777, -2.67], [-2.518, 6.294, -2.67], [2.518, 3.777, -2.67], [2.518, 6.294, -2.67], [0.0, 6.294, -2.67], [0.0, 8.812, -2.67], [-3.777, 3.777, -1.78], [1.259, 1.259, -1.78], [-1.259, 1.259, -1.78], [-1.259, 3.777, -1.78], [-1.259, 6.294, -1.78], [3.777, 3.777, -1.78], [1.259, 3.777, -1.78], [1.259, 6.294, -1.78], [-3.777, 5.036, -0.89], [1.259, 2.518, -0.89], [-1.259, 2.518, -0.89], [-1.259, 5.036, -0.89], [-1.259, 7.553, -0.89], [3.777, 5.036, -0.89], [1.259, 5.036, -0.89], [1.259, 7.553, -0.89], [-2.518, 2.518, 0.0], [-2.518, 5.036, 0.0], [0.0, 0.0, 0.0], [0.0, 2.518, 0.0], [0.0, 5.036, 0.0], [0.0, 7.553, 0.0], [2.518, 2.518, 0.0], [2.518, 5.036, 0.0], [-2.518, 3.777, 0.89], [-2.518, 6.294, 0.89], [0.0, 1.259, 0.89], [0.0, 3.777, 0.89], [0.0, 6.294, 0.89], [0.0, 8.812, 0.89], [2.518, 3.777, 0.89], [2.518, 6.294, 0.89], [-1.259, 1.259, 1.78], [-1.259, 3.777, 1.78], [-3.777, 3.777, 1.78], [1.259, 1.259, 1.78], [1.259, 3.777, 1.78], [1.259, 6.294, 1.78], [-1.259, 6.294, 1.78], [3.777, 3.777, 1.78], [-1.259, 2.518, 2.67], [-1.259, 5.036, 2.67], [-3.777, 5.036, 2.67], [1.259, 2.518, 2.67], [1.259, 5.036, 2.67], [1.259, 7.553, 2.67], [-1.259, 7.553, 2.67], [3.777, 5.036, 2.67], [0.0, 0.0, 3.561], [0.0, 2.518, 3.561], [-2.518, 2.518, 3.561], [-2.518, 5.036, 3.561], [2.518, 2.518, 3.561], [2.518, 5.036, 3.561], [0.0, 5.036, 3.561], [0.0, 7.553, 3.561], [-0.002, 8.812, 4.446], [-0.001, 6.294, 4.444], [0.002, 1.259, 4.447], [-0.003, 3.776, 4.441], [2.518, 6.294, 4.455], [-2.52, 6.295, 4.455], [-2.52, 3.776, 4.452], [2.516, 3.777, 4.456], [-1.245, 1.258, 5.34], [1.246, 1.258, 5.338], [-1.247, 6.294, 5.337], [-1.246, 8.805, 5.339], [1.245, 8.808, 5.336], [1.241, 3.776, 5.336], [-1.248, 3.774, 5.335], [1.244, 6.293, 5.342], [-3.79, 5.034, 6.224], [-1.248, 7.548, 6.227], [-1.25, 5.033, 6.222], [1.24, 2.516, 6.223], [-1.245, 2.52, 6.227], [1.239, 5.03, 6.227], [1.243, 7.553, 6.229], [3.788, 5.034, 6.227], [2.514, 2.517, 7.06], [2.518, 7.553, 7.064], [-2.52, 5.037, 7.06], [2.512, 5.032, 7.066], [-0.004, 7.551, 7.163], [-0.001, 2.515, 7.163], [-0.002, 10.069, 7.168], [-0.003, 5.031, 7.165], [-2.517, 3.78, 7.913], [-2.523, 6.293, 7.916], [2.516, 6.292, 7.923], [2.514, 3.775, 7.919], [-0.003, 3.772, 8.091], [0.002, 1.259, 8.092], [-0.002, 8.809, 8.091], [-0.002, 6.291, 8.091], [-1.346, 3.773, 8.903], [-3.698, 6.292, 8.908], [1.336, 3.769, 8.906], [-1.342, 6.289, 8.902], [-3.699, 3.771, 8.904], [3.696, 6.289, 8.909], [3.693, 3.776, 8.909], [1.337, 6.291, 8.909], [-1.711, 2.515, 9.697], [1.706, 5.03, 9.698], [1.71, 2.512, 9.703], [-3.33, 5.032, 9.7], [-1.715, 5.032, 9.698], [3.312, 5.035, 9.7], [-1.713, 7.543, 9.698], [1.717, 7.548, 9.698], [-1.23, 2.513, 10.978], [-3.813, 5.041, 10.968], [1.234, 2.516, 10.981], [-1.231, 5.037, 10.974], [-1.236, 7.539, 10.975], [1.254, 5.032, 10.989], [1.253, 7.556, 10.984], [3.758, 5.034, 11.012], [2.179, 7.542, 13.561], [1.997, 2.549, 13.596], [2.909, 5.012, 13.6], [-2.077, 5.053, 13.612], [0.274, 0.679, 14.504], [-0.418, 3.205, 14.529], [0.481, 5.672, 14.538], [-0.459, 8.212, 14.58], [-2.11, 6.428, 15.74], [-3.02, 3.916, 15.781], [2.957, 6.44, 15.807], [2.113, 3.925, 15.827], [0.425, 7.086, 16.925], [-0.479, 4.581, 16.889], [-0.406, 9.606, 16.874], [0.406, 2.073, 16.9], [2.11, 5.318, 18.122], [-2.064, 7.837, 18.129], [-2.122, 2.809, 18.137], [-2.942, 5.323, 18.104], [0.426, 3.481, 19.226], [-0.449, 0.968, 19.258], [-0.411, 5.997, 19.258], [0.424, 8.519, 19.253], [-2.938, 6.73, 20.451], [-2.072, 4.21, 20.448], [2.928, 4.218, 20.45], [2.095, 6.734, 20.477], [-4.608, 4.891, 21.602], [-0.457, 7.412, 21.576], [-0.398, 2.37, 21.571], [0.415, 4.896, 21.583], [-2.919, 3.102, 22.803], [2.992, 5.63, 22.816], [-2.113, 5.644, 22.832], [2.093, 3.126, 22.78]]}, "structure_relaxed_in_r2scan": {"lattice_angstrom": [[5.035, 5.035, 0.0], [-5.035, 5.035, 0.0], [0.109, 1.446, 39.626]], "species": ["Ir", "Ir", "Ir", "W", "Ir", "Ir", "Ir", "W", "Ir", "Ir", "W", "Ir", "F", "F", "F", "F", "F", "F", "F", "F", "C", "C", "C", "C", "C", "C", "C", "C", "C", "C", "C", "C", "C", "C", "C", "C", "C", "C", "C", "C", "C", "C", "C", "C", "C", "C", "C", "C", "C", "C", "C", "C", "C", "C", "C", "C", "C", "C", "C", "C", "C", "C", "C", "C", "C", "C", "C", "C", "C", "C", "C", "C", "C", "C", "C", "C", "C", "C", "C", "C", "C", "C", "C", "C", "C", "C", "C", "C", "C", "C", "C", "C", "C", "C", "C", "C", "C", "C", "C", "C", "C", "C", "C", "C", "C", "C", "C", "C", "C", "C", "C", "C", "C", "C", "C", "C", "C", "C", "C", "C", "C", "C", "C", "C", "C", "C", "C", "C", "C", "C", "C", "C", "C", "C", "C", "C", "C", "C", "C", "C", "C", "C", "C", "C", "C", "C", "C", "C", "C", "C", "C", "C", "C", "C", "C", "C", "C", "C", "C", "C", "C", "C", "C", "C", "C", "C", "C", "C", "C", "C", "C", "C", "C", "C", "C", "C", "C", "C", "C", "C", "C", "C", "C", "C", "C", "C", "C", "C", "C", "C", "C", "C", "C", "C", "C", "C", "F", "F", "F", "F", "F", "F", "F", "F", "Ir", "Ir", "W", "Ir", "Ir", "W", "Ir", "Ir", "W", "Ir", "Ir", "Ir", "Ir", "Ir", "W", "Ir", "Ir", "Ir", "W", "Ir", "Ir", "Ir", "W", "Ir", "Ir", "Ir", "W", "Ir", "Ir", "Ir", "W", "Ir", "Ir", "Ir", "W", "Ir"], "cartesian_positions_angstrom": [[0.344, 4.877, -15.479], [-0.565, 2.354, -15.447], [-4.596, 4.888, -15.411], [-0.511, 7.396, -15.352], [-2.164, 5.656, -14.193], [1.941, 3.155, -14.171], [-2.934, 3.121, -14.175], [2.839, 5.618, -14.116], [-0.524, 8.827, -13.238], [0.407, 6.273, -13.217], [-0.452, 3.83, -13.295], [0.23, 1.312, -13.208], [-1.28, 3.775, -10.097], [1.254, 3.779, -10.088], [-3.785, 6.287, -10.089], [1.276, 6.301, -10.09], [-1.258, 6.294, -10.091], [3.754, 6.293, -10.1], [-3.761, 3.775, -10.104], [3.784, 3.779, -10.084], [0.818, 8.812, -8.836], [-0.807, 6.296, -8.823], [0.805, 3.775, -8.818], [0.803, 1.256, -8.82], [-0.816, 3.778, -8.828], [-0.803, 8.809, -8.816], [-0.82, 1.257, -8.835], [0.815, 6.298, -8.826], [-1.182, 5.036, -8.02], [1.178, 5.038, -8.019], [1.18, 2.515, -8.017], [-1.18, 7.552, -8.013], [-3.853, 5.033, -8.022], [-1.179, 2.517, -8.024], [1.181, 7.556, -8.021], [3.857, 5.036, -8.019], [2.518, 5.035, -7.212], [-2.518, 5.033, -7.21], [-2.518, 7.554, -7.207], [2.52, 7.552, -7.213], [-0.003, 5.035, -7.033], [-0.002, 2.518, -7.033], [0.003, 7.554, -7.032], [-5.033, 5.034, -7.036], [2.518, 6.294, -6.283], [2.519, 3.778, -6.281], [-2.518, 3.774, -6.283], [-2.517, 6.293, -6.284], [0.002, 3.777, -6.178], [0.002, 1.257, -6.181], [-0.001, 6.294, -6.18], [0.001, 8.813, -6.18], [1.271, 6.295, -5.34], [-3.764, 3.776, -5.339], [1.273, 3.776, -5.339], [-3.762, 6.295, -5.341], [3.766, 3.776, -5.339], [-1.272, 6.293, -5.34], [-1.271, 3.777, -5.341], [3.765, 6.295, -5.341], [1.272, 5.035, -4.449], [-1.272, 7.552, -4.45], [3.763, 5.036, -4.45], [1.272, 7.553, -4.449], [-1.272, 2.518, -4.45], [1.272, 2.517, -4.45], [-3.764, 5.036, -4.45], [-1.271, 5.035, -4.449], [0.0, 0.0, -3.561], [0.0, 2.518, -3.561], [-2.518, 2.518, -3.561], [-2.518, 5.036, -3.561], [2.518, 2.518, -3.561], [2.518, 5.036, -3.561], [0.0, 5.036, -3.561], [0.0, 7.553, -3.561], [0.0, 1.259, -2.67], [0.0, 3.777, -2.67], [-2.518, 3.777, -2.67], [-2.518, 6.294, -2.67], [2.518, 3.777, -2.67], [2.518, 6.294, -2.67], [0.0, 6.294, -2.67], [0.0, 8.812, -2.67], [-3.777, 3.777, -1.78], [1.259, 1.259, -1.78], [-1.259, 1.259, -1.78], [-1.259, 3.777, -1.78], [-1.259, 6.294, -1.78], [3.777, 3.777, -1.78], [1.259, 3.777, -1.78], [1.259, 6.294, -1.78], [-3.777, 5.036, -0.89], [1.259, 2.518, -0.89], [-1.259, 2.518, -0.89], [-1.259, 5.036, -0.89], [-1.259, 7.553, -0.89], [3.777, 5.036, -0.89], [1.259, 5.036, -0.89], [1.259, 7.553, -0.89], [-2.518, 2.518, 0.0], [-2.518, 5.036, 0.0], [0.0, 0.0, 0.0], [0.0, 2.518, 0.0], [0.0, 5.036, 0.0], [0.0, 7.553, 0.0], [2.518, 2.518, 0.0], [2.518, 5.036, 0.0], [-2.518, 3.777, 0.89], [-2.518, 6.294, 0.89], [0.0, 1.259, 0.89], [0.0, 3.777, 0.89], [0.0, 6.294, 0.89], [0.0, 8.812, 0.89], [2.518, 3.777, 0.89], [2.518, 6.294, 0.89], [-1.259, 1.259, 1.78], [-1.259, 3.777, 1.78], [-3.777, 3.777, 1.78], [1.259, 1.259, 1.78], [1.259, 3.777, 1.78], [1.259, 6.294, 1.78], [-1.259, 6.294, 1.78], [3.777, 3.777, 1.78], [-1.259, 2.518, 2.67], [-1.259, 5.036, 2.67], [-3.777, 5.036, 2.67], [1.259, 2.518, 2.67], [1.259, 5.036, 2.67], [1.259, 7.553, 2.67], [-1.259, 7.553, 2.67], [3.777, 5.036, 2.67], [0.0, 0.0, 3.561], [0.0, 2.518, 3.561], [-2.518, 2.518, 3.561], [-2.518, 5.036, 3.561], [2.518, 2.518, 3.561], [2.518, 5.036, 3.561], [0.0, 5.036, 3.561], [0.0, 7.553, 3.561], [-0.0, 8.812, 4.447], [-0.002, 6.294, 4.445], [-0.0, 1.259, 4.447], [-0.001, 3.777, 4.444], [2.518, 6.295, 4.454], [-2.518, 6.295, 4.454], [-2.519, 3.776, 4.454], [2.519, 3.776, 4.454], [-1.246, 1.259, 5.339], [1.246, 1.258, 5.338], [-1.247, 6.294, 5.338], [-1.246, 8.812, 5.338], [1.246, 8.814, 5.338], [1.245, 3.777, 5.335], [-1.247, 3.777, 5.337], [1.245, 6.294, 5.336], [-3.791, 5.036, 6.226], [-1.246, 7.552, 6.227], [-1.244, 5.035, 6.227], [1.244, 2.518, 6.226], [-1.246, 2.519, 6.226], [1.246, 5.035, 6.225], [1.247, 7.554, 6.224], [3.789, 5.035, 6.228], [2.517, 2.518, 7.065], [2.518, 7.551, 7.066], [-2.519, 5.036, 7.065], [2.517, 5.035, 7.067], [0.001, 7.554, 7.167], [-0.002, 2.517, 7.168], [-0.0, 10.071, 7.168], [0.001, 5.038, 7.167], [-2.517, 3.776, 7.918], [-2.516, 6.295, 7.917], [2.519, 6.293, 7.92], [2.519, 3.777, 7.918], [-0.002, 3.778, 8.092], [-0.001, 1.257, 8.094], [-0.002, 8.813, 8.094], [-0.003, 6.295, 8.095], [-1.338, 3.778, 8.907], [-3.699, 6.29, 8.902], [1.336, 3.778, 8.903], [-1.339, 6.287, 8.909], [-3.701, 3.774, 8.903], [3.699, 6.298, 8.908], [3.699, 3.775, 8.908], [1.336, 6.296, 8.904], [-1.708, 2.518, 9.714], [1.71, 5.036, 9.706], [1.71, 2.515, 9.699], [-3.329, 5.032, 9.709], [-1.708, 5.032, 9.719], [3.33, 5.036, 9.707], [-1.703, 7.551, 9.713], [1.706, 7.554, 9.71], [-1.251, 2.518, 10.98], [-3.79, 5.031, 10.972], [1.25, 2.517, 10.965], [-1.248, 5.03, 10.985], [-1.247, 7.55, 10.98], [1.262, 5.034, 10.975], [1.246, 7.553, 10.977], [3.788, 5.037, 10.979], [2.192, 7.476, 13.94], [2.018, 2.514, 13.951], [2.88, 4.957, 14.026], [-2.087, 4.994, 13.97], [0.322, 0.629, 14.899], [-0.413, 3.169, 14.848], [0.484, 5.631, 14.898], [-0.446, 8.166, 14.918], [-2.099, 6.426, 16.081], [-3.051, 3.899, 16.139], [2.988, 6.433, 16.175], [2.08, 3.91, 16.206], [0.429, 7.072, 17.276], [-0.482, 4.567, 17.243], [-0.399, 9.6, 17.209], [0.43, 2.07, 17.246], [2.12, 5.315, 18.459], [-2.043, 7.842, 18.477], [-2.114, 2.819, 18.458], [-2.919, 5.338, 18.442], [0.447, 3.495, 19.564], [-0.444, 0.984, 19.588], [-0.396, 6.01, 19.581], [0.454, 8.537, 19.581], [-2.956, 6.732, 20.769], [-2.059, 4.213, 20.762], [2.929, 4.223, 20.77], [2.086, 6.737, 20.786], [-4.618, 4.894, 21.909], [-0.459, 7.427, 21.873], [-0.388, 2.379, 21.894], [0.412, 4.918, 21.892], [-2.93, 3.127, 23.105], [3.017, 5.665, 23.109], [-2.103, 5.668, 23.142], [2.103, 3.161, 23.074]]}}], "run_times": ["structure search with the learned potential PET-MAD (240 atoms): 1,487 s on 16 vCPUs (AMD EPYC).", "r²SCAN relaxation in our DFT code (240 atoms): 511 s on 16 vCPUs (Intel Xeon).", "r²SCAN single point in our DFT code (240 atoms): 1,747 s on 16 vCPUs (Intel Xeon)."]}